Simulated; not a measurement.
{"formula": "CrSnIrO6", "space_group": "P4_2nm", "property": "Mössbauer parameters", "of": {"nucleus": "193Ir"}, "method": {"name": "r²SCAN", "program": "dft", "known_error": "These runs use the DFT code's usual PAW data, as the ground state did."}, "notes": ["The hyperfine field rests on the calculated magnetic order, leaves out its orbital and dipolar parts, which can be as large, and isn't given as a value. It has hardly been tested at this nucleus, and may be several times off.", "Spin–orbit coupling is left out, which can move the gradients at and beside Sn and Ir. In our tests it moved some heavy elements' by next to nothing, and Bi's in Bi₂Se₃ by over half.", "The gradients are those of the magnetic state, whose order, uneven filling of the orbitals or slight distortion can give a site a gradient or an asymmetry that the structure's symmetry forbids.", "The gradient at Ir depends on how its open d shell is filled, which spin–orbit coupling, left out here, can change. In our tests on four salts of Fe with nearly degenerate d orbitals, the splittings were mostly 1.6 to 3 times too large.", "The remaining notes are on the crystal's structure and ground state.", "The magnetic orders were compared without spin–orbit coupling, which is strong on Ir, and can change which is lowest.", "r²SCAN+U can choose the wrong magnetic order, or give one to a crystal that really has none."], "caution": "The crystal's structure or ground state is in some doubt; see the notes after the results.", "values": {"sites": {"Ir": {"isomer_shift_mm_per_s": -0.35, "quadrupole_splitting_mm_per_s": 3.47, "Vzz_1e21_V_per_m2": 22.1, "asymmetry": 0.32, "Vzz_axis": "at right angles to c (towards a neighbouring O)", "contact_hyperfine_field_T": null}}}, "structure": {"cell": {"a": 4.579, "c": 9.359}, "sites": [["Cr", "2a", 0, 0, 0], ["Sn", "2a", 0, 0, 0.3311], ["Ir", "2a", 0, 0, 0.6648], ["O", "4c", 0.1847, 0.1847, 0.8332], ["O", "4c", 0.1966, 0.1966, 0.5036], ["O", "4c", 0.1998, 0.1998, 0.1601]], "relaxed_in": "r²SCAN+U (U = 1 eV on Cr)", "starting_structure": "a calculated one from the Alexandria database"}, "ground_state": {"method": "r²SCAN+U", "program": "dft", "energy_above_hull_meV_per_atom": 43, "magnetic_order": "ferrimagnetic"}, "notes_on_the_results": {"notes": ["The parameters are for atoms at rest. Velocities are for the γ ray of 73 keV. They are calculated without the U, on the structure and in the magnetic order that r²SCAN+U gave. The splitting has the sign of eQVzz, for the ground level's tabulated quadrupole moment Q of +751 mb (Stone, IAEA, INDC(NDS)-0833, 2021).", "At Ir the calculation gives a contact hyperfine field of +70.2 T, counted as positive along the crystal's net spin moment.", "By Löwdin's projections in the DFT code, Ir's d orbitals hold 6.81 electrons, and dxy + dx²−y² − (dxz + dyz)/2 − dz² is +0.39, with z along the axis of Vzz. These counts move charge from anions to cations, so they compare only between sites with like neighbours, and to about 0.03 electron. A positive imbalance makes Vzz more positive, but uneven p orbitals, which aren't counted, often outweigh it.", "The isomer shift is against Ir metal, from the density at the nucleus by a straight line that is fitted to the measured shifts of 7 sites. So few sites make the known error itself unsure, and five of them are complex ions, which we calculated in salts of our own choice.", "The remaining notes are on the crystal's structure and ground state.", "The electrons with a U may settle in several states, and this is the lowest that a search found in this cell.", "The crystal has moments on Ir, which has no U, and in our tests on such compounds so narrow a gap in r²SCAN+U was typically a seventh of HSE06's.", "We don't give the band gap with spin–orbit coupling, which is in doubt."]}, "run_times": {"this_property": ["r²SCAN single point with electric field gradients (18 atoms, 968 k-points, spin-polarised): 6.6 min on 4 vCPUs (Intel Xeon).", "r²SCAN single point with electric field gradients on a coarser k-mesh as a check (18 atoms, 486 k-points, spin-polarised): 5.3 min on 4 vCPUs (Intel Xeon).", "r²SCAN single point (18 atoms, 75 k-points, spin-polarised): 36 s on 4 vCPUs (AMD EPYC).", "r²SCAN single point, 2 runs (18 atoms, 486 k-points, spin-polarised): 39 to 52 s each on 16 vCPUs (AMD EPYC).", "Together these used 74 vCPU-minutes."]}}